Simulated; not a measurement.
{"formula": "CoPd4Pt", "space_group": "C2/m", "property": "relaxed structure and formation energy", "method": {"name": "r²SCAN", "program": "dft", "known_error": "On magnetic metals in our tests, it missed measured formation enthalpies by 0.08 eV per atom and volumes by 2% on average. Its competing phases and elements may have used any of our builds. Put on one zero, their energies agreed within 0.13 meV per atom in nine of ten, but about one magnetic run in fifty ended in another state."}, "notes": ["A learned potential took the relaxation's first steps, and DFT finished it. No distortion of lower symmetry was looked for, except any that an order of spins or orbitals brings, so the crystal may be unstable against one.", "The values with spin–orbit coupling rest on a further run, with no atom moved and the spins started along c. All the others leave it out.", "The hull is built from a list of measured and predicted phases of these elements, in the same method. Most of those were relaxed by a learned potential and then loosely by DFT, which in a few left the potential's cell as it was.", "In our tests the cohesive energies of 22 transition metals missed by 0.4 eV per atom on average, and a compound carries its elements' errors in proportion.", "The states at the Fermi level are averaged over about 0.1 eV.", "A label such as Pd1 counts that element's sites, in the structure's order.", "The formation energy is relative to ferromagnetic fcc Co (lower in r²SCAN than its usual form), fcc Pd (ferromagnetic in r²SCAN, unlike the real metal; the moments lower that metal by about 10 meV per Pd atom) and fcc Pt.", "Our list of phases has no other structure of this formula, so none was compared.", "r²SCAN puts the magnetic metals Cr, Fe and Co too low in energy beside many of their compounds, so one that has been made can seem unstable, most of all where that element is among its competing phases. In our tests, the formation energies of CoSb, Co₂P, Zr₂Co, HfCo₂, FeGe, FeSi and Cr₃Si lay about 0.1 to 0.2 eV per atom above measured ones, but those of Pt's alloys with Cr or Fe (CrPt₃, FePt, FePt₃ and Fe₃Pt) lay about as far below.", "r²SCAN can give a metal moments that are too large, or that the real one lacks, and can choose the wrong order."], "values": {"formation_energy_eV_per_atom": -0.036, "energy_above_hull_meV_per_atom": 23, "cohesive_energy_eV_per_atom": 4.5, "band_gap_eV": 0.0, "states_at_fermi_level_per_eV_per_atom": 0.84, "unenhanced_sommerfeld_coefficient_mJ_per_K2_per_mol_of_atoms": 1.99, "density_g_per_cm3": 12.93, "volume_Å3_per_atom": 14.55, "magnetic_order": "ferromagnetic", "kind_of_order_is_decided_in_this_method": true, "net_moment_μB_per_formula_unit": 3.89, "formation_energy_with_spin_orbit_eV_per_atom": -0.035, "band_gap_with_spin_orbit_eV": 0.0, "states_at_fermi_level_with_spin_orbit_per_eV_per_atom": 0.84, "dimensions_of_bonding": 3, "is_polar": false, "nearest_neighbours_Å": {"Pd–Pd": 2.72, "Co–Pd": 2.73, "Pd–Pt": 2.73}, "neighbours": {"Co": "10 Pd (4 at 2.73, 4 at 2.74 and 2 at 2.76 Å) and 2 Pt at 2.74 Å [cuboctahedron]", "Pd1": "7 Pd (1 at 2.73, 2 at 2.74 and 4 at 2.75 Å), 2 Pt at 2.73 Å and 3 Co (2 at 2.74 and 1 at 2.76 Å) [cuboctahedron]", "Pd2": "7 Pd at 2.72 to 2.76 Å, 2 Co at 2.73 Å and 3 Pt (2 at 2.73 and 1 at 2.77 Å) [cuboctahedron]", "Pt": "10 Pd (8 at 2.73 and 2 at 2.77 Å) and 2 Co at 2.74 Å [cuboctahedron]"}, "lowest_mixture_of_other_formulas": [{"formula": "CoPd8", "space_group": "I4/mmm", "share_of_atoms": 0.658, "formation_energy_eV_per_atom": -0.021, "structure_is_from": "OQMD"}, {"formula": "CoPdPt2", "space_group": "P4/mmm", "share_of_atoms": 0.325, "formation_energy_eV_per_atom": -0.133, "structure_is_by_analogy": true}, {"formula": "Co3Pt", "space_group": "P6_3/mmc", "share_of_atoms": 0.016, "formation_energy_eV_per_atom": -0.117, "structure_is_from": "the Materials Project"}], "energy_above_that_mixture_meV_per_atom": 23}, "structure": {"cell": {"a": 4.745, "b": 8.248, "c": 4.726, "beta": 109.25}, "sites": [["Co", "2a", 0, 0, 0], ["Pd", "4g", 0, 0.3348, 0], ["Pd", "4h", 0, 0.1646, 0.5], ["Pt", "2d", 0, 0.5, 0.5]], "relaxed_in": "r²SCAN", "before_relaxation": {"source": "a calculated one from the Alexandria database", "space_group": "C2/m", "cell": {"a": 4.784, "b": 8.269, "c": 4.773, "beta": 109.59}, "sites": [["Co", "2a", 0, 0, 0], ["Pd", "4g", 0, 0.334, 0], ["Pd", "4h", 0, 0.1634, 0.5], ["Pt", "2d", 0, 0.5, 0.5]]}}, "run_times": {"relaxation_and_ground_state": ["The learned potential PET-OMat, first guess at the structure, which DFT may not use (6 atoms): 9 s on 4 vCPUs (AMD EPYC).", "r²SCAN single point, 7 runs (6 atoms): from 16 s (5×5×5 k-mesh, spin-polarised) to 32 s (480 k-points, spin-polarised, light settings) on 4 vCPUs (AMD EPYC), summing to 3.1 min.", "r²SCAN single point, 9 runs (spin-polarised): from 13 s (12 atoms, 210 k-points, light settings) to 70 s (24 atoms, 120 k-points, light settings) on 16 vCPUs, summing to 4.6 min.", "r²SCAN relaxation, 4 runs (spin-polarised, 4 steps): from 17 s (6 atoms, 8×8×8 k-mesh) to 65 s (12 atoms, 540 k-points) on 16 vCPUs (AMD EPYC), summing to 2.5 min.", "r²SCAN single point with band energies (6 atoms, 972 k-points, bands at 654 k-points, spin-polarised): 43 s on 16 vCPUs (AMD EPYC).", "r²SCAN single point with density of states (6 atoms, 6×6×6 k-mesh, 12×12×12 k-mesh for the density of states, spin-polarised): 8 s on 16 vCPUs (AMD EPYC).", "r²SCAN+SOC single point with density of states (6 atoms, 6×6×6 k-mesh, 12×12×12 k-mesh for the density of states): 43 s on 16 vCPUs (AMD EPYC).", "Together these used 2.5 vCPU-hours."]}}